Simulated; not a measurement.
{"formula": "Ba2CuZrTe5", "space_group": "Cmc2_1", "property": "Bader charges", "method": {"name": "r²SCAN+rVV10, with Bader's analysis of the density", "program": "our DFT code", "known_error": "In our tests on over 100 crystals, our DFT code's and VASP's mean charges of an element differed by 0.01 e in the median, and by about 0.3 e at most, in perchlorates, where our DFT code's match a calculation with all the electrons."}, "notes": ["Sites are numbered by element in the order of the structure's list, and are given only where an element's atoms differ by 0.05 e or more.", "A Bader charge is not an oxidation state: in a salt it's usually smaller, and in an alloy it also counts how the atoms share the space.", "Our own script averages the atoms' charges, and gives any maximum of the density on a bond between two like atoms of a non-metal or metalloid to those atoms.", "Electrons between the atoms, as in an electride, count as an atom's unless the density has a maximum there.", "The values leave out spin–orbit coupling."], "values": {"mean_charges_e": {"Ba": 1.37, "Cu": 0.18, "Zr": 1.81, "Te": -0.95}, "charges_of_unlike_sites_e": {"Te1": -0.63, "Te2": -1.07, "Te3": -0.98, "Te4": -1.14, "Te5": -0.92}, "mean_basin_volumes_Å3": {"Ba": 27.4, "Cu": 16.1, "Zr": 15.5, "Te": 41.6}}, "structure": {"cell": {"a": 4.362, "b": 19.801, "c": 13.642}, "sites": [["Ba", "4a", 0, 0.1199, 0], ["Ba", "4a", 0, 0.1229, 0.3658], ["Cu", "4a", 0, 0.4273, 0.0995], ["Zr", "4a", 0, 0.1891, 0.6874], ["Te", "4a", 0, 0.0433, 0.6949], ["Te", "4a", 0, 0.3023, 0.3315], ["Te", "4a", 0, 0.3017, 0.0411], ["Te", "4a", 0, 0.3377, 0.6831], ["Te", "4a", 0, 0.4971, 0.9396]], "relaxed_in": "r²SCAN+rVV10", "starting_structure": "a calculated one from the Alexandria database"}, "ground_state": {"method": "r²SCAN+rVV10", "program": "our DFT code", "energy_above_hull_meV_per_atom": 54, "magnetic_order": "none"}, "run_times": {"this_property": ["Our DFT code, r²SCAN+rVV10 single point with Bader charges (18 atoms, 160 k-points): 76 s on 16 vCPUs (Intel Xeon)."]}}